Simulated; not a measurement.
{"formula": "Cu5AlSi", "space_group": "Cmcm", "property": "optical response and colour of a metal", "method": {"name": "r²SCAN", "program": "dft", "known_error": "In our tests on 21 metals, its reflectance near 633 nm missed the measured one by 4 percentage points in the median, but by 19 to 28 in copper, TiN and AuAl₂, and in an earlier test by 38 in VN."}, "notes": ["The spectrum is that of independent particles, without local fields or spin–orbit coupling. The free electrons' damping isn't calculated, but taken as 0.1 eV. The transitions between bands are smeared by 0.1 eV, and their lifetimes, which would smooth peaks and dips, are left out.", "A reflectance is a flat surface's at normal incidence, and the colour is that of its mirror reflection in daylight. They and ε are means over polarisations. The film is free-standing and has that mean ε, and the sunlight is AM1.5G. The sphere is far smaller than the wavelength, and a value for a range is a mean over photon energy.", "r²SCAN puts the filled d bands of Cu too high, so any transitions from them begin too low, in a true metal by some tenths of an eV.", "The lowest plasmon is taken as the first energy at which ε₁ rises through zero with an ε₂ under 2, or under 5 if that zero is sharp. The strongest peak of energy loss can lie far higher. Over 8 eV ε₁ often grazes zero, so the plasmon can be many eV wide, and another zero could have counted. Its energy hasn't been tested against measurement."], "structure": {"cell": {"a": 6.674, "b": 5.384, "c": 9.684}, "sites": [["Cu", "4c", 0, 0.0772, 0.25], ["Cu", "16h", 0.2061, 0.3551, 0.11], ["Al", "4c", 0, 0.6406, 0.25], ["Si", "4a", 0, 0, 0]], "relaxed_in": "r²SCAN", "starting_structure": "a calculated one from the Alexandria database"}, "values": {"unscreened_plasma_energy_of_free_electrons_eV": 5.61, "least_unscreened_plasma_energy_over_polarisations_eV": 5.05, "polarisation_of_plasmon_and_onset": "along a", "lowest_plasmon_eV": 17.16, "interband_onset_eV": null, "reflectance_percent": {"450 nm": 60, "550 nm": 59, "633 nm": 66, "650 nm": 66}, "permittivity_at_633_nm": {"ε1": -11, "ε2": 21}, "interband_ε2": {"0.5 eV": 54, "0.75 eV": 54, "1 eV": 41, "1.25 eV": 35, "1.5 eV": 33, "2 eV": 19, "3 eV": 14, "5 eV": 5.9}, "plasmonic_quality_−ε1/ε2_at_633_nm": 0.52, "colour_CIELAB": {"L*": 82, "a*": 4, "b*": 1, "C*": 4}, "sunlight_absorbed_by_an_opaque_piece_percent": 33, "daylight_through_a_10_nm_film_percent": 23, "width_of_hyperbolic_range_eV": 0.0, "absorption_of_a_small_sphere_in_water_um2_per_um3": {"400 to 700 nm": 15, "700 to 1350 nm": 3.9}, "mean_interband_ε2_from_800_to_2500_nm": 43}, "ground_state": {"method": "r²SCAN", "program": "dft", "energy_above_hull_meV_per_atom": 95, "magnetic_order": "none"}, "notes_on_the_results": {"notes": ["The free electrons' plasma energy is 5.61 eV (5.9 along a, 5.9 along b and 5.1 along c). The plasmon is given for light polarised along a, where the crystal conducts best. With the transitions between bands, the lowest plasmon lies at 17.16 eV, where that polarisation's ε₁ rises through zero and ε₂, with the free electrons' part, is 0.76.", "For light polarised along a, the ε₂ of the transitions between bands is already over 1 at 0.3 eV, the lowest energy that is looked at, so no onset is given. A clear window, in which it stays under 1 just above the plasmon, is looked for only where the plasmon lies under 5 eV.", "At 633 nm, depending on the polarisation, it reflects 65% along a, 66% along b and 67% along c, a contrast of 2 points.", "The absorption of a small sphere of it in water has no strong, clear peak between 0.5 and 5 eV, but rises to 86 μm² per μm³ by 5 eV. The sphere's plasmon needs ε₁ near −3.5 and a small ε₂."]}, "run_times": {"this_property": ["r²SCAN single point with independent-particle optics (14 atoms, 400 k-points, 100-point k-mesh for the optics, 160 bands, k·p interpolation between the k-points): 3.7 min on 4 vCPUs (Intel Xeon)."]}}